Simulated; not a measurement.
{"material": "amorphous Sb₄₅Te₅₅", "nominal_atomic_percent": {"Sb": 45.0, "Te": 55.0}, "how_its_cells_were_made": "A learned potential (a NEP) cooled 6 melts of about 100 atoms (starting temperature 1200 K) at 0.7 to 6.3 K/ps, under 0.3 GPa, and another, PET-MAD, annealed them. VASP, in r²SCAN+rVV10 without spin, then relaxed each glass's atoms and volume at 0 K. The melts were cooled under a load, which was chosen to bring six trial glasses near their measured densities. So fast a quench leaves more disorder than a real glass has, and the composition may really crystallise or unmix.", "cell": "Number 3 of 6. One cell's values scatter about the glass's.", "atoms_in_the_cell": {"Sb": 44, "Te": 54}, "structure": {"method": "A learned potential's quench, last relaxed in r²SCAN+rVV10 by our DFT code.", "cubic_cell_side_angstrom": 15.144, "positions_angstrom": {"Sb": [[4.2, 2.58, 4.58], [13.9, 10.48, 1.85], [1.61, 8.38, 8.11], [1.21, 1.22, 7.2], [8.49, 11.04, 13.52], [2.31, 1.95, 11.32], [6.0, 4.68, 10.07], [12.53, 12.58, 13.89], [15.06, 13.82, 14.66], [1.64, 8.72, 0.28], [9.27, 10.5, 8.95], [12.94, 6.05, 3.06], [6.06, 14.62, 3.32], [8.01, 7.65, 3.78], [4.28, 4.89, 1.21], [11.39, 0.9, 0.72], [11.2, 9.25, 12.23], [13.9, 2.18, 1.57], [8.21, 2.58, 13.03], [4.85, 3.11, 12.18], [1.72, 12.46, 9.44], [9.11, 14.13, 11.6], [12.54, 14.7, 5.44], [8.8, 6.43, 6.31], [5.39, 8.27, 14.15], [13.38, 10.69, 8.53], [8.27, 5.3, 11.88], [5.27, 10.48, 9.21], [4.78, 13.94, 6.8], [8.13, 3.62, 3.16], [5.36, 6.81, 7.27], [14.71, 11.67, 4.39], [8.72, 13.58, 6.38], [9.27, 1.65, 10.5], [8.71, 13.69, 2.73], [13.03, 14.81, 9.81], [2.95, 12.73, 1.9], [5.69, 11.82, 13.91], [0.72, 5.61, 9.24], [12.24, 4.75, 11.82], [1.45, 5.48, 5.24], [2.49, 1.65, 0.24], [10.35, 9.51, 3.96], [12.44, 3.21, 7.57]], "Te": [[10.28, 5.07, 9.74], [3.04, 0.17, 9.21], [11.63, 8.54, 9.43], [11.58, 12.0, 1.39], [10.34, 3.3, 14.76], [3.11, 15.07, 13.15], [1.93, 3.77, 3.01], [10.67, 0.34, 7.45], [3.27, 3.6, 7.07], [4.1, 8.27, 1.57], [3.73, 11.77, 11.31], [6.1, 14.64, 14.04], [2.16, 11.49, 14.62], [0.42, 9.87, 10.24], [7.33, 12.99, 8.8], [2.64, 7.63, 13.04], [3.28, 11.19, 7.25], [15.05, 14.06, 2.37], [6.81, 9.18, 6.76], [11.49, 0.46, 12.3], [14.63, 13.82, 7.33], [5.73, 11.53, 1.57], [11.92, 8.35, 1.72], [10.29, 0.88, 3.32], [2.66, 15.01, 5.05], [14.6, 1.49, 14.06], [8.76, 14.19, 15.09], [14.2, 2.38, 9.66], [6.39, 5.67, 14.43], [9.45, 3.77, 5.65], [2.44, 4.13, 14.03], [10.97, 12.27, 10.46], [10.69, 11.51, 6.4], [0.24, 7.43, 3.37], [14.4, 9.29, 6.23], [13.77, 2.15, 5.21], [13.72, 4.83, 0.6], [5.25, 2.2, 1.08], [3.4, 7.55, 5.35], [13.81, 5.71, 7.34], [6.4, 1.92, 9.71], [4.06, 7.79, 9.7], [11.31, 7.7, 5.9], [8.08, 9.2, 0.43], [6.65, 0.96, 5.72], [9.42, 5.9, 2.06], [14.93, 13.61, 11.51], [5.95, 12.21, 4.85], [14.39, 6.55, 11.45], [5.83, 5.09, 4.0], [11.07, 6.71, 13.51], [13.66, 10.04, 13.41], [2.12, 10.69, 3.64], [7.69, 9.35, 11.31]]}}, "density": {"method": "The volume that VASP's r²SCAN+rVV10 gave after the learned potential's quench.", "known_error": "It was about 4% under the measured density in 32 chalcogenide glasses and films.", "g_per_cm3": 5.86}, "thermal_conductivity": {"method": "Calculated by the harmonic theory of Allen and Feldman, in r²SCAN+rVV10 without spin, by our plane-wave PAW DFT code. That relaxed the cell's atoms again at its volume, to 0.003 eV/Å, and found its force constants by perturbation theory, at 300 eV and Γ. They were interpolated to 4×4×4 wavevectors. The long-ranged forces of the Born charges are left out in this cell, where the filled and empty levels at that k-point, which may be a defect's, lie within 0.5 eV, and the levels there are smeared by 0.05 eV. A mode's diffusivity sums its couplings to the others by the heat flux, and we gave that sum's delta function a Gaussian's standard deviation of 0.26 meV, which is four spacings of the lower half of the modes. The modes have Bose–Einstein statistics, and the structure is frozen at every temperature. Anharmonicity, the long free paths of sound waves, any electrons' heat and a film's interfaces are left out.", "known_error": "It usually reads low, and it failed its check on changes. For about 35 chalcogenide glasses and films at room temperature, it gave a median of about 0.75 of the measured value, and 0.6 to 1.15 for eight in ten. Most bulk selenides read about 0.7, as did Ge₂Sb₂Te₅, the best-measured film, while one laboratory's films and two Te-rich glasses mostly read high. It followed the changes among bulk Ge–Ga–Se glasses, but among like tellurides it did worse than assuming none. Other temperatures are unchecked, and many such glasses soften or crystallise below 600 K.", "at_300_k_w_per_m_k": 0.163, "along_x_y_and_z_at_300_k_w_per_m_k": [0.17, 0.156, 0.163], "by_temperature_w_per_m_k": {"100 K": 0.152, "150 K": 0.159, "200 K": 0.161, "250 K": 0.162, "300 K": 0.163, "400 K": 0.164, "500 K": 0.164, "600 K": 0.164}}, "notes_on_the_results": {"remarks": ["4 of the 6 melts showed Bragg peaks at first, and ended amorphous only when cooled again, faster."]}, "run_times": ["r²SCAN+rVV10 relaxation, perturbation theory and Allen–Feldman sums in our DFT code (98 atoms): 2,979 s on 16 vCPUs (AMD EPYC)."]}